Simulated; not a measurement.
{"formula": "NbCrMnAl", "space_group": "F-43m", "property": "relaxed structure and formation energy", "method": {"name": "r²SCAN", "program": "dft", "known_error": "On magnetic metals in our tests, it missed measured formation enthalpies by 0.08 eV per atom and volumes by 2% on average. Its competing phases and elements may have used any of our builds. Put on one zero, their energies agreed within 0.13 meV per atom in nine of ten, but about one magnetic run in fifty ended in another state."}, "notes": ["A learned potential took the relaxation's first steps, and DFT finished it. No distortion of lower symmetry was looked for, except any that an order of spins or orbitals brings, so the crystal may be unstable against one.", "The hull is built from a list of measured and predicted phases of these elements, in the same method. Most of those were relaxed by a learned potential and then loosely by DFT, which in a few left the potential's cell as it was.", "In our tests the cohesive energies of 22 transition metals missed by 0.4 eV per atom on average, and a compound carries its elements' errors in proportion.", "Our list of phases has no other structure of this formula, so none was compared.", "r²SCAN puts the magnetic metals Cr, Fe and Co too low in energy beside many of their compounds, so one that has been made can seem unstable, most of all where that element is among its competing phases. In our tests, the formation energies of CoSb, Co₂P, Zr₂Co, HfCo₂, FeGe, FeSi and Cr₃Si lay about 0.1 to 0.2 eV per atom above measured ones, but those of Pt's alloys with Cr or Fe (CrPt₃, FePt, FePt₃ and Fe₃Pt) lay about as far below.", "r²SCAN can give a metal moments that are too large, or that the real one lacks, and can choose the wrong order."], "caution": "Some of these results are doubtful; see the notes after them.", "values": {"formation_energy_eV_per_atom": -0.182, "energy_above_hull_meV_per_atom": 37, "cohesive_energy_eV_per_atom": 4.37, "band_gap_eV": 0.0, "states_at_fermi_level_per_eV_per_atom": 0.02, "unenhanced_sommerfeld_coefficient_mJ_per_K2_per_mol_of_atoms": 0.06, "density_g_per_cm3": 6.77, "volume_Å3_per_atom": 13.92, "magnetic_order": "ferrimagnetic", "kind_of_order_is_decided_in_this_method": true, "net_moment_μB_per_formula_unit": 3.0, "dimensions_of_bonding": 3, "is_polar": false, "nearest_neighbours_Å": {"Cr–Al": 2.62, "Nb–Cr": 2.62, "Nb–Mn": 2.62}, "neighbours": {"Nb": "4 Cr at 2.62 Å, 4 Mn at 2.62 Å and 6 Al at 3.03 Å", "Cr": "4 Nb at 2.62 Å, 4 Al at 2.62 Å and 6 Mn at 3.03 Å", "Mn": "4 Nb at 2.62 Å, 4 Al at 2.62 Å and 6 Cr at 3.03 Å", "Al": "4 Cr at 2.62 Å, 4 Mn at 2.62 Å and 6 Nb at 3.03 Å"}, "lowest_mixture_of_other_formulas": [{"formula": "Mn2NbAl", "space_group": "Fm-3m", "share_of_atoms": 0.333, "formation_energy_eV_per_atom": -0.233, "structure_is_from": "the Materials Project"}, {"formula": "Nb2Al", "space_group": "P4_2/mnm", "share_of_atoms": 0.25, "formation_energy_eV_per_atom": -0.349, "structure_is_from": "the Materials Project"}, {"formula": "Cr", "share_of_atoms": 0.25}, {"formula": "MnAl", "space_group": "P4/mmm", "share_of_atoms": 0.167, "formation_energy_eV_per_atom": -0.324, "structure_is_from": "the Materials Project"}], "energy_above_that_mixture_meV_per_atom": 37}, "structure": {"cell": {"a": 6.061}, "sites": [["Nb", "4a", 0, 0, 0], ["Cr", "4c", 0.25, 0.25, 0.25], ["Mn", "4d", 0.75, 0.75, 0.75], ["Al", "4b", 0.5, 0.5, 0.5]], "relaxed_in": "r²SCAN", "before_relaxation": {"source": "a calculated one from the Open Quantum Materials Database", "space_group": "F-43m", "cell": {"a": 6.067}, "sites": [["Nb", "4a", 0, 0, 0], ["Cr", "4c", 0.25, 0.25, 0.25], ["Mn", "4d", 0.75, 0.75, 0.75], ["Al", "4b", 0.5, 0.5, 0.5]]}}, "notes_on_the_results": {"notes": ["The states at the Fermi level are averaged over about 0.1 eV. Its bands overlap so little that this average may be what gives it most of them, so they and the Sommerfeld coefficient are only rough.", "The formation energy is relative to bcc Nb, antiferromagnetic bcc Cr, antiferromagnetic δ-Mn (lower in r²SCAN than its usual form) and fcc Al.", "Any gap is under 0.05 eV, as the valence and conduction bands touch or nearly do. They are at most 0.02 eV apart."]}, "run_times": {"relaxation_and_ground_state": ["The learned potential PET-OMat, first guess at the structure, which DFT may not use (4 atoms): 8 s on 4 vCPUs (AMD EPYC).", "r²SCAN single point, 6 runs (spin-polarised): from 5 s (4 atoms, 7×7×7 k-mesh, light settings) to 20 s (8 atoms, 256 k-points, light settings) on 4 vCPUs, summing to 68 s.", "r²SCAN relaxation (4 atoms, 7×7×7 k-mesh, spin-polarised, 6 steps): 12 s on 4 vCPUs (AMD EPYC).", "r²SCAN relaxation (8 atoms, 196 k-points, spin-polarised, 9 steps): 13 s on 16 vCPUs (AMD EPYC).", "r²SCAN single point, 14 runs: from 5 s (4 atoms, 7×7×7 k-mesh, light settings) to 30 s (8 atoms, 432 k-points, spin-polarised, light settings) on 4 vCPUs, summing to 2.9 min.", "r²SCAN single point (8 atoms, 864 k-points, spin-polarised): 8 s on 16 vCPUs (AMD EPYC).", "r²SCAN single point with band energies, 6 runs (4 atoms, 9×9×9 k-mesh, spin-polarised): from 9 s (bands at 9 k-points) to 20 s (bands at 418 k-points) on 4 vCPUs (AMD EPYC), summing to 77 s.", "Together these used 28 vCPU-minutes."]}}